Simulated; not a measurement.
{"formula": "Cs3Zr7BCl20", "space_group": "R-3c", "property": "band gap under pressure", "method": {"name": "r²SCAN+rVV10, from cells of slightly less and more volume with the shape and atoms relaxed, at 0 K", "program": "dft", "known_error": "In our tests of r²SCAN on nine mostly stiff crystals without moments, the gap's dE/d ln V was on average 1.0 eV from the measured one and its dE/dP 7 meV per GPa, though a soft crystal's error per GPa can be many times that."}, "notes": ["The remaining notes are on the crystal's structure and ground state.", "The gap of a halide in r²SCAN+rVV10 is typically 25 to 35% too narrow, by our tests."], "caution": "Some of these results are doubtful; see the notes after them.", "structure": {"cell": {"a": 12.672, "c": 34.634}, "sites": [["Cs", "18d", 0.5, 0, 0], ["Zr", "6a", 0, 0, 0.25], ["Zr", "36f", 0.0061, 0.1512, 0.0386], ["B", "6b", 0, 0, 0], ["Cl", "12c", 0, 0, 0.179], ["Cl", "18e", 0.1871, 0, 0.25], ["Cl", "18e", 0.6535, 0, 0.25], ["Cl", "36f", 0.006, 0.1655, 0.9152], ["Cl", "36f", 0.0056, 0.4941, 0.1664]], "relaxed_in": "r²SCAN+rVV10", "starting_structure": "a measured one from the Crystallography Open Database"}, "values": {"gap_slope_with_pressure_meV_per_GPa": 9.8, "gap_slope_with_log_volume_eV": -0.23, "least_direct_gap_slope_with_log_volume_eV": -0.42, "hydrostatic_bulk_modulus_GPa": 23.2}, "ground_state": {"method": "r²SCAN+rVV10", "program": "dft", "energy_above_hull_meV_per_atom": 1, "band_gap_eV": 1.42, "magnetic_order": "none"}, "notes_on_the_results": {"notes": ["With 2% less and more volume (steps of 0.02 in ln V), and the shape and atoms relaxed, the pressure changes by +0.50 and −0.43 GPa, which is a bulk modulus of 23.2 GPa. Each 1% of volume changes a by 0.38% and c by 0.25%.", "The r²SCAN+rVV10 gap changes by +4 meV when squeezed and by −5 meV when stretched, so dE/d ln V is −0.23 eV and dE/dP is 9.8 meV per GPa.", "The least direct gap changes by +8 meV when squeezed and by −8 meV when stretched, so its dE/d ln V is −0.42 eV and its dE/dP is 17.9 meV per GPa.", "A slope of under 1 eV in the volume is within the method's error, so even its sign is unsure."]}, "run_times": {"this_property": ["r²SCAN+rVV10 relaxation in a fixed cell, 5 runs (62 atoms, 3×3×3 k-mesh): from 23 s (1 step) to 66 s (5 steps) on 16 vCPUs, summing to 4.4 min.", "r²SCAN+rVV10 single point with band energies, 3 runs (62 atoms, bands at 9 k-points): from 23 s to 38 s (both of those: 2×2×2 k-mesh) on 16 vCPUs (Intel Xeon), summing to 85 s.", "Together these used 93 vCPU-minutes."]}}